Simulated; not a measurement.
{"formula": "CuInZrSe3", "space_group": "P2_1/m", "property": "Bader charges", "method": {"name": "r²SCAN, with Bader's analysis of the density", "program": "our DFT code", "known_error": "In our tests on over 100 crystals, our DFT code's and VASP's mean charges of an element differed by 0.01 e in the median, and by about 0.3 e at most, in perchlorates, where our DFT code's match a calculation with all the electrons."}, "notes": ["Sites are numbered by element in the order of the structure's list, and are given only where an element's atoms differ by 0.05 e or more.", "A Bader charge is not an oxidation state: in a salt it's usually smaller, and in an alloy it also counts how the atoms share the space.", "Our own script averages the atoms' charges, and gives any maximum of the density on a bond between two like atoms of a non-metal or metalloid to those atoms.", "The remaining notes are on the crystal's structure and ground state.", "r²SCAN puts Cu's and Ag's filled d levels too high, so such a compound's gap is typically 0.6 to 1.1 eV too narrow, and can close."], "values": {"mean_charges_e": {"Cu": 0.32, "In": 0.71, "Zr": 1.99, "Se": -1.01}, "charges_of_unlike_sites_e": {"Se1": -1.02, "Se2": -1.12, "Se3": -0.88}, "mean_basin_volumes_Å3": {"Cu": 13.3, "In": 28.0, "Zr": 13.5, "Se": 30.4}}, "structure": {"cell": {"a": 8.733, "b": 3.86, "c": 9.292, "beta": 110.12}, "sites": [["Cu", "2e", 0.0817, 0.25, 0.0988], ["In", "2e", 0.2167, 0.25, 0.7503], ["Zr", "2e", 0.6877, 0.25, 0.6658], ["Se", "2e", 0.1108, 0.25, 0.3681], ["Se", "2e", 0.5385, 0.25, 0.3473], ["Se", "2e", 0.7786, 0.25, 0.9663]], "relaxed_in": "r²SCAN", "starting_structure": "a calculated one from the Alexandria database"}, "ground_state": {"method": "r²SCAN", "program": "our DFT code", "energy_above_hull_meV_per_atom": 61, "magnetic_order": "none"}, "run_times": {"this_property": ["Our DFT code, r²SCAN single point with Bader charges (12 atoms, 120 k-points): 38 s on 4 vCPUs (AMD EPYC)."]}}